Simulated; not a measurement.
{"formula": "LaPtAgAl2", "space_group": "P4/nmm", "property": "phonon-limited electrical resistivity", "method": {"name": "Harmonic phonons and their coupling to the electrons by linear response in PBEsol, with spin–orbit coupling, and then the Boltzmann equation, whose result our own script scales to the converged plasma energy", "program": "dft", "known_error": "In our tests on 16 heavy metals it gave 0.6 to 1.3 times the measured resistivities, and typically 0.85 times."}, "notes": ["The mesh of phonons stands for a supercell 12 Å wide. The electrons' smearing of 0.4 eV, with which the phonons were calculated, can hide a weak charge-density wave. For the sums over the Fermi surface, the phonons and their coupling were interpolated onto a much denser mesh.", "The resistivity that is given without an axis is the inverse of the conductivity's mean over directions, the mean free path is a mean too, and the plasma energy a root mean square.", "Spin fluctuations are left out, and if they are strong here they would add to the resistivity.", "In our tests on 19 superconductors, which were without spin–orbit coupling, λ in PBEsol missed the value inferred from experiment by a factor of 1.4 on average.", "It's in PBEsol since we don't run r²SCAN's linear response with spin–orbit coupling."], "caution": "Some of these results are doubtful; see the notes after them.", "structure": {"origin_choice": 2, "cell": {"a": 4.391, "c": 10.593}, "sites": [["La", "2c", 0.25, 0.25, 0.2602], ["Pt", "2c", 0.25, 0.25, 0.6248], ["Ag", "2a", 0.75, 0.25, 0], ["Al", "2b", 0.75, 0.25, 0.5], ["Al", "2c", 0.25, 0.25, 0.8585]], "relaxed_in": "r²SCAN", "starting_structure": "a guess, made by putting other elements into another crystal's structure, and relaxing or resizing it with learned potentials"}, "values": {"resistivity_300K_microohm_cm": 40, "resistivity_by_axis_300K_microohm_cm": {"a": 30, "c": 120}, "resistivity_rise_300K_percent_per_K": 0.35, "resistivity_77K_microohm_cm": 7.8, "resistivity_of_8nm_wire_along_best_of_three_axes_300K_microohm_cm": 41, "current_weighted_mean_free_path_300K_nm": 3.8, "drude_lifetime_300K_fs": 7.6, "electronic_thermal_conductivity_by_wiedemann_franz_300K_W_per_m_K": 18, "plasma_energy_eV": 4.0, "plasma_energy_by_axis_eV": {"a": 4.6, "c": 2.3}, "root_mean_square_fermi_speed_1e6_m_per_s": 0.45, "states_of_both_spins_at_fermi_level_per_eV_per_atom": 0.61, "electron_phonon_coupling_lambda": 0.51, "transport_electron_phonon_coupling": 0.53, "phonon_energy_below_which_half_of_the_transport_coupling_lies_meV": 10, "phonon_energy_below_which_half_of_the_resistivity_at_77K_lies_meV": 9.1}, "ground_state": {"method": "r²SCAN", "program": "dft", "energy_above_hull_meV_per_atom": 3, "magnetic_order": "none"}, "notes_on_the_results": {"notes": ["The values aren't for the structure given, but for the one to which it relaxes again in PBEsol without spin–orbit coupling, where its volume is 2.4% smaller.", "In μΩ cm, the resistivity is 1207 times the transport coupling, λ_tr, over the square of the plasma energy in eV, times 0.97 for how fully 300 K excites the phonons, and times 1.03 for the rest: the current favours the states that scatter least, and the bands change within kT of the Fermi level. The rise with temperature and the value at 77 K are by Ziman's formula, which at 77 K lay 10 to 80% above the full Boltzmann equation in our tests.", "The wire is a square one along a, the best of three directions at right angles, whose walls scatter every electron diffusely. Wires in other directions may differ: in our two tests on cubic metals, they gave up to 7% more in NiAl, and about twice as much in ReO₃.", "The mean free path isn't scaled to the converged plasma energy, and its convergence with the mesh for the Fermi surface wasn't checked. With an eighth of the points on the mesh for the Fermi surface, the resistivity comes out within 1%, and the wire's differs by 1%. The full mesh's density of states is within 3% of the converged one. The phonons' own mesh wasn't refined. At q = (0, 0, 0.5), q = (0.5, 0, 0.5) and q = (0.5, 0.5, 0.5) in the reciprocal axes of the cell that is given, where a distortion would double the primitive cell, the phonons are merely interpolated, so an instability there could be missed."]}, "run_times": {"this_property": ["PBEsol single point, 2 runs (10 atoms): 4 s (64 k-points) and 16 s (432 k-points) on 4 vCPUs (Intel Xeon).", "PBEsol relaxation (10 atoms, 196 k-points, 5 steps): 10 s on 4 vCPUs (Intel Xeon).", "PBEsol+SOC DFPT electron–phonon coupling with its ground state, Boltzmann resistivity and Eliashberg equations (10 atoms, 216 k-points, 8-point q-mesh, 4,096-point fine k- and q-mesh): 2.2 h on 60 vCPUs (Intel Xeon).", "Together these used 135 vCPU-hours."]}}